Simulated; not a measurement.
{"formula": "ZnIn2SnP4", "space_group": "I-42m", "property": "self-trapping of a carrier as a small polaron", "of": {"carrier": "hole"}, "method": {"name": "r²SCAN supercell at one k-point, searched from several distortions in PBEsol, with the carrier's self-interaction avoided by taking its energy from an orbital of the distorted, neutral cell and its forces from a run with a twentieth of it", "program": "VASP 6.6.1, with our DFT code for the permittivities", "known_error": "In 34 cases in oxides and halides, of which only three were free holes, it agreed with measurement on whether a carrier traps itself."}, "notes": ["A starting distortion around a single atom was calculated for P and In, and for no other element.", "The values leave out spin–orbit coupling."], "values": {"trapping_energy_eV": 0.0}, "structure": {"cell": {"a": 5.775, "c": 11.587}, "sites": [["Zn", "2a", 0, 0, 0], ["In", "4d", 0, 0.5, 0.25], ["Sn", "2b", 0, 0, 0.5], ["P", "8i", 0.2401, 0.2401, 0.1189]], "relaxed_in": "r²SCAN", "starting_structure": "a calculated one, made by putting other elements into a structure from the Materials Project or the Crystallography Open Database and relaxing it with the learned potential PET-OMat"}, "ground_state": {"method": "r²SCAN", "program": "our DFT code", "energy_above_hull_meV_per_atom": 8, "magnetic_order": "none"}, "notes_on_the_results": {"notes": ["The supercell has 48 atoms, and its images lie 10.8 Å apart. In that cell, at one mean-value k-point, away from Γ, VASP relaxed two starting distortions with PBEsol, in which none bound the hole, and then the likeliest of them with r²SCAN. In r²SCAN, at that k-point, the undistorted cell's highest filled orbital is 68% on P, 17% on In, 10% on Zn and 5% on Sn, counting only what lies within spheres about the atoms.", "No self-trapped hole was found. From the likeliest starting structure it spread too far to count as localised in both functionals, even when the forces that it exerts on the atoms were artificially increased. So the trapping energy is given as 0. A large polaron, wider than the cell, isn't ruled out.", "The remaining notes are on the crystal's structure and ground state.", "At its size, the gap in r²SCAN is typically 20 to 40% too narrow, by our tests, and can be under half the real one."]}, "run_times": {"this_property": ["Our DFT code, r²SCAN single point (8 atoms, 75 k-points): 7 s on 4 vCPUs (AMD EPYC).", "Our DFT code, r²SCAN DFPT Γ-point phonons, permittivity and Born charges with their ground state (8 atoms, 147 k-points, 8×8×8 k-mesh for the density and further k-points of its own for the field's response): 92 s on 16 vCPUs (AMD EPYC)."]}}